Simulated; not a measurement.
{"step": "Ni(CH2CHCH2)(Cp)* → Ni(CH2CHCH2)* + (Cp)*", "covered_by": "H*, 10 in the cell, or 10.7 a nm²", "abbreviations": {"Cp": "cyclopentadienyl, C5H5"}, "face": "NiAl(110)", "about": "Part of a network of reactions for the thermal atomic layer deposition of NiAl on itself. The slab was cut from the crystal at rev-vdW-DF2's lattice (a = 2.881 Å), and is 6.2 Å thick, with its lowest 50% of atoms held and Al and Ni outermost. In rev-vdW-DF2 it had the lowest surface energy of 8 endings of 5 low-index faces that aren't polar, each in its smallest cell, at chemical potentials midway between those of the film's equilibria with its two neighbouring solids. In rev-vdW-DF2's tests of this slab with Cl, CO and an adatom, a finer k-mesh than the energies' moved an energy of adsorption by up to 0.02 eV (1.2%), a wider cell (where the site was the same) by 0.01 eV (1.1%), and more held layers by 0.04 eV (2.9%), where the percentages are of those energies' mean size.", "method": "Plane-wave PAW DFT in our DFT code. rev-vdW-DF2 made the structures and vibrations, from starts that learned potentials proposed, and r²SCAN+rVV10, optB88-vdW and RPBE are single points on those structures. optB88-vdW is close kin to rev-vdW-DF2, so their agreement shows little. RPBE has no dispersion, so it binds large fragments too weakly, to the slab and to each other. A star marks what is adsorbed. Energies are electronic, with no zero-point energy unless they say so. PET-MAD ran with D3 dispersion. The slab is Al32Ni32, with its lowest 32 atoms held, in a cell of 0.94 nm² by 27.5 Å, with a dipole correction. Its k-mesh is 2×2 shifted for structures and 3×3 for energies, which are extrapolated from a Gaussian smearing of 0.2 eV. Each energy had a search for lower electronic states. rev-vdW-DF2's also tested for a magnet, and the other methods have spin only where it found one. In a bond or a structure the slab's atoms are marked (s) and the layer's (l), and z is from the slab's highest atom under the layer alone. Atoms count as bonded within 1.22 times the sum of their covalent radii plus 0.1 Å, and hollows of different stacking aren't told apart. Wavenumbers are with the slab held still, so by the reduced mass the stretch of a bond to one of its atoms is too low, by up to about half where that atom is much the lighter. The layer is held still too, so the stretch of a heavy atom's bond to one of its light atoms can be several times too low. The layer's copies are spectators, and whatever the equation names is added to them. Every structure has that same count, which stay whole on the slab but are arranged anew, and its energy is taken against the layer alone, as its own search arranged it, which needn't be the lowest way. What is added can squeeze the spectators into the rest of a small cell, which can cost more than on a wide face at this coverage. Only a metal atom that is added, bare or in a complex, may bond to spectators, and not if one of its ligands is their like. Any other bond to one counts as another species, and so as another step. Whether such a layer would form, or last at a process's temperature, isn't tested here. Each reactant and product is at its lowest found, in a cell of its own with the whole layer. But Ni(CH2CHCH2)(Cp)* was sought by landing the free molecule, so a lower form may lie behind a barrier. A path may pass through such a form, and the values still count from the given one.", "the_layer_alone_in_rev-vdW-DF2": {"copies_by_their_bonds": {"H to 1 Al and 2 Ni": 6, "H to 1 Al and 1 Ni": 4}}, "search": "The learned potential PET-MAD began 64 scans, tried tops in 160 further arrangements of the spectators, and refined the lowest. DFT tried 2 of its lowest paths, and a lower one may exist. Moves between sites, of the spectators too, are taken to be faster than the step.", "known_errors": ["Against 15 barriers of small molecules on Ru, Rh, Ir and NiAl, derived from measurements (three are those of functionals that match molecular beams, one of them RPBE), the mean absolute error was 0.41 eV (46% of the mean size) in rev-vdW-DF2, 0.50 (55%) in r²SCAN+rVV10, 0.35 (39%) in optB88-vdW and 0.16 (18%) in RPBE. On average rev-vdW-DF2 put the 7 from the gas 0.56 eV (77%) too low, the 5 splittings on the surface 0.29 eV (31%) too low and the 3 recombinations 0.28 eV (22%) too high. In rev-vdW-DF2, 29 differences between them of over 0.2 eV (0.87 on average) were 58% off, and 86% had the right sign. So rev-vdW-DF2 missed our pass mark (0.2 eV and 25%, with differences under 50% off and 85% right in sign). RPBE met it. Trends between faces are barely tested. No measured case had a halogen, a precursor or a large ligand, or was on Mo or a silicide.", "In all 26 whole reactions that were checked against tabulated enthalpies (of metal halides, carbonyls and RuO₄), all four methods put the way from the gaseous precursor to the film too far uphill, by a mean 1.6 to 1.9 eV a molecule (47% to 57% of the mean size). Their spread doesn't show this error, and how it's shared among the steps is unknown.", "That check is of clean faces. Among spectators only two values were checked, water's binding among O on Ru and CO's barrier to burning among O on Rh (with 0.44 of a layer, against the measured 0.5), and the mean absolute error was 0.18 eV (20% of the mean size) in rev-vdW-DF2, 0.33 (37%) in r²SCAN+rVV10, 0.18 (21%) in optB88-vdW and 0.27 (30%) in RPBE. These are too few for a pass.", "A lower arrangement may exist. A fragment that is no step's reactant has seldom had such a start.", "Of 161 random states and tops on covered faces, a search twice as long from another seed found one lower by over 0.1 eV for 29 (18%), by 1.12 eV at most, and only a higher one for 25. It found one for 1 of the 2 that had none.", "In 14 random cases with no spin in the narrower cells, VASP's r²SCAN+rVV10 gave the saddles' heights over their two ends within 0.008 eV of this program's on average (1.0% of their mean size), and 0.04 eV at worst."], "outcome": "The top is a saddle that was converged on DFT's forces, with a negative curvature along its mode. DFT relaxations from its two sides gave the structures before and after it. Those could stop at 0.05 eV/Å, so either may be a shelf and no true minimum. It's the highest point of a path of several stages, not all of which DFT followed. The reactants are still whole on both sides of this saddle, so it only changes how they're bound. ", "top_above_the_reactants_eV": {"covered": {"rev-vdW-DF2": 0.88, "r²SCAN+rVV10": 1.0, "optB88-vdW": 0.82, "RPBE": 1.13, "range": "0.31 eV, 32% of their mean size (0.18 eV without RPBE)"}, "clean": {"rev-vdW-DF2": 1.27, "r²SCAN+rVV10": 1.32, "optB88-vdW": 1.29, "RPBE": 1.77}}, "top_above_the_free_molecule_eV": {"covered": {"rev-vdW-DF2": 0.33, "r²SCAN+rVV10": 0.39, "optB88-vdW": 0.15, "RPBE": 1.36, "range": "1.21 eV, 217% of their mean size (0.24 eV without RPBE)", "signs": "agree"}, "clean": {"rev-vdW-DF2": 0.66, "r²SCAN+rVV10": 0.66, "optB88-vdW": 0.6, "RPBE": 1.95}}, "rates": {"about": "By transition-state theory, at kT/h over the highest in free energy of the top and the two sides, with no tunnelling, diffusion or count of equivalent paths. Where two fragments meet, a constant is per site, and is to be multiplied by both coverages. The adsorbate's atoms vibrate harmonically on a rigid slab, with imaginary modes and those under 50 cm⁻¹ raised to that, which understates the entropy of what is loosely bound. They leave out the layer's own vibrations and the entropy of its arrangements. The products apart have no energy here, so no rise to them is counted.", "°C": [200, 300, 400], "forward": {"rev-vdW-DF2_zero_point_change_to_the_top_eV": -0.05, "rev-vdW-DF2_prefactor_over_the_top_at_300_°C_per_s": "2.2e+12", "log10_rate_constant_per_s": {"rev-vdW-DF2": [3.4, 5.0, 6.1], "r²SCAN+rVV10": [2.1, 4.0, 5.2], "optB88-vdW": [4.1, 5.6, 6.6], "RPBE": [0.8, 2.9, 4.3], "range": [3.3, 2.7, 2.3], "range_without_RPBE": [2.0, 1.6, 1.4]}}, "from_the_gas": {"about": "Of an ideal gas that is trapped at every collision, and then either leaves or takes this step, on 15 sites a nm². It assumes a free way to where the path begins, which may be a ready hole in the layer, so the real chance may be orders of magnitude lower.", "collisions_per_site_and_s_at_10_Pa": [6300.0, 5700.0, 5300.0], "log10_chance_per_collision_if_the_way_in_is_free": {"rev-vdW-DF2": [-8.1, -7.3, -6.7], "r²SCAN+rVV10": [-8.8, -7.9, -7.2], "optB88-vdW": [-6.1, -5.7, -5.4], "RPBE": [-19.1, -16.4, -14.4], "range": [13.0, 10.7, 9.0], "range_without_RPBE": [2.7, 2.2, 1.8]}}}, "in_rev-vdW-DF2": {"apart": {"Ni(CH2CHCH2)(Cp)*": "no bond to the slab"}, "along_the_path": {"before": {"eV_against_the_top_on_the_structures_mesh": -0.81, "parting_Ni1–C16_Å": 2.08, "bonded": "it lies clear of the slab"}, "top": {"eV_against_the_top_on_the_structures_mesh": 0.0, "parting_Ni1–C16_Å": 2.06, "bonded": "no bond to the slab; Ni to a spectator's H"}, "after": {"eV_against_the_top_on_the_structures_mesh": -0.69, "parting_Ni1–C16_Å": 2.17, "bonded": "Ni to 2 Al and 2 Ni; C to 1 Al; Ni to a spectator's H (×2)"}}, "at_the_top": {"bonds_to_the_slab_Å": "none, and the nearest contact is 2.71 Å", "own_bonds_Å": {"Ni1–C2": 2.03, "Ni1–C5": 1.98, "C2–C5": 1.42, "Ni1–C7": 2.1, "C5–C7": 1.4, "C10–C12": 1.4, "Ni1–C14": 2.22, "C12–C14": 1.43, "Ni1–C16": 2.06, "C14–C16": 1.43, "C10–C18": 1.42, "C16–C18": 1.43}, "bader_charge_e": 0.09, "bader_charges_e": {"Ni1": 0.52, "C2": -0.13, "C5": -0.06, "C7": -0.12, "C10": -0.05, "C12": -0.05, "C14": -0.12, "C16": -0.16, "C18": -0.07}, "work_function_eV": {"the_layer_alone": 4.58, "with_it": 4.15}, "wavenumbers_cm-1": "116i 32 34 50 68 89 105 113 118 169 175 297 321 360 392 495 571 577 683 709 713 738 756 803 810 823 865 869 897 907 943 990 1001 1002 1036 1043 1112 1190 1214 1244 1306 1334 1375 1400 1433 1449 1482 3013 3029 3065 3092 3103 3105 3117 3123 3131 3136", "to_the_nearest_spectators_Å": ["Ni1–H(l) 1.67", "H3–H(l) 2.25", "H15–H(l) 2.36"], "structure_Å": "Ni1 0.00 0.00 2.91; C2 1.68 -1.08 3.26; H3 1.86 -1.73 2.40; H4 2.56 -0.52 3.59; C5 0.65 -1.38 4.18; H6 0.70 -1.03 5.21; C7 -0.56 -1.87 3.66; H8 -1.43 -1.98 4.31; H9 -0.58 -2.44 2.73; C10 -1.22 0.93 5.48; H11 -1.50 0.46 6.42; C12 -0.02 1.61 5.22; H13 0.78 1.78 5.94; C14 0.00 2.01 3.85; H15 0.74 2.67 3.39; C16 -1.24 1.60 3.27; H17 -1.69 2.01 2.36; C18 -1.95 0.88 4.27; H19 -2.93 0.42 4.12; H(l) 0.66 0.49 1.46; H(l) 2.63 -3.13 0.81; H(l) 0.52 3.24 1.12"}}, "notes": ["On the clean face, the saddle's mode hardly changes the reacting Ni–C distance, so it's mainly another motion, such as a turn, a slide or an approach to the slab.", "In RPBE the reactant lies above the free molecule at this structure, so barriers and rates from that state mean little there."], "run_times": ["a search for a fragment's layers with the learned potential PET-MAD (86 atoms): 990 s on 16 vCPUs (AMD EPYC).", "anneals by molecular dynamics, and relaxations with a learned potential, and not DFT (74 atoms): 138 s on one shared H100.", "relaxations with a learned potential, and not DFT (74 atoms): 2 s on one shared H100.", "rev-vdW-DF2 relaxation of a slab in our DFT code, 4 runs (74 atoms): 25 to 45 s each on 16 vCPUs (AMD EPYC).", "rev-vdW-DF2 single point on a slab in our DFT code, with a search for lower electronic states, 4 runs (74 to 93 atoms): 30 to 305 s each on 16 vCPUs (AMD EPYC, Intel Xeon).", "a search for a fragment's poses with the learned potential PET-MAD (83 atoms): 592 s on 16 vCPUs (AMD EPYC).", "a search for a step's saddles with the learned potential PET-MAD, 2 runs (83 to 93 atoms): 1,768 to 4,158 s each on 16 vCPUs (AMD EPYC).", "a search for a fragment's poses among spectators with the learned potential PET-MAD (93 atoms): 478 s on 16 vCPUs (Intel Xeon).", "rev-vdW-DF2 search for a saddle and its ends in our DFT code, with the learned potential PET-MAD choosing the steps (93 atoms): 7,645 s on 16 vCPUs (Intel Xeon).", "r²SCAN+rVV10 single point on a slab in our DFT code, with a search for lower electronic states, 2 runs (74 to 93 atoms): 105 to 134 s each on 16 vCPUs (AMD EPYC, Intel Xeon).", "optB88-vdW single point on a slab in our DFT code, with a search for lower electronic states, 2 runs (74 to 93 atoms): 30 to 67 s each on 16 vCPUs (AMD EPYC, Intel Xeon).", "RPBE single point on a slab in our DFT code, with a search for lower electronic states, 2 runs (74 to 93 atoms): 28 to 44 s each on 16 vCPUs (AMD EPYC, Intel Xeon).", "rev-vdW-DF2 force constants of an adsorbate by finite differences in our DFT code, 4 runs (93 atoms): 300 to 762 s each on 16 vCPUs (AMD EPYC, Intel Xeon)."]}